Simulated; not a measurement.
{"formula": "AgAlSi3O8", "space_group": "P-1", "property": "spin–orbit splittings at the band edges", "method": {"name": "r²SCAN with spin–orbit coupling", "program": "dft", "known_error": "In our tests on 11 semiconductors with no atom heavier than tellurium, r²SCAN's split-off energies were typically 5% under the measured ones (in Carrier and Wei, arXiv:cond-mat/0403409), while its gaps are usually too narrow, and its spin splittings have had only one test against measurement (Sakano et al., arXiv:1205.3005)."}, "notes": ["The bands, and so the gap, were made self-consistent with spin–orbit coupling, with no atom moved.", "The crystal has an inversion, which with time reversal keeps every level twofold, so no band's spins are split.", "Coordinates of k are in the reciprocal axes of the conventional cell.", "The remaining notes are on the crystal's structure and ground state.", "r²SCAN puts Cu's and Ag's filled d levels too high, so such a compound's gap is typically 0.8 to 1.5 eV too narrow, and can close."], "structure": {"cell": {"a": 7.18, "b": 7.504, "c": 7.762, "alpha": 114.36, "beta": 108.44, "gamma": 99.65}, "sites": [["Ag", "2i", 0.1583, 0.2852, 0.2653], ["Al", "2i", 0.2044, 0.8412, 0.1758], ["Si", "2i", 0.24, 0.1877, 0.8182], ["Si", "2i", 0.3094, 0.5874, 0.8043], ["Si", "2i", 0.3629, 0.8064, 0.5649], ["O", "2i", 0.0379, 0.1293, 0.8571], ["O", "2i", 0.1804, 0.703, 0.9202], ["O", "2i", 0.2264, 0.339, 0.7166], ["O", "2i", 0.262, 0.9798, 0.6606], ["O", "2i", 0.2812, 0.7174, 0.3182], ["O", "2i", 0.2783, 0.6095, 0.5969], ["O", "2i", 0.3855, 0.0952, 0.3071], ["O", "2i", 0.4433, 0.3113, 0.0425]], "relaxed_in": "r²SCAN", "starting_structure": "a calculated one from the Materials Project"}, "values": {"r²SCAN_gap_without_the_coupling_eV": 3.47, "r²SCAN_gap_with_the_coupling_eV": 3.42, "valence_top_at": "zone-boundary point k = (0.5, 0, 0)", "conduction_bottom_at": "Γ", "valence_spin_splitting_meV": 0, "valence_spin_splitting_coefficient_α_eV_Å": 0, "conduction_spin_splitting_meV": 0, "conduction_spin_splitting_coefficient_α_eV_Å": 0}, "ground_state": {"method": "r²SCAN", "program": "dft", "energy_above_hull_meV_per_atom": 16, "magnetic_order": "none"}, "notes_on_the_results": {"notes": ["Without the coupling, neither edge is a threefold level that lies clear of the other bands, so no split-off energy is given."]}, "run_times": {"this_property": ["r²SCAN+SOC single point with band energies (26 atoms, 36 k-points, with a search for the band edges over many further k-points): 31 s on 16 vCPUs (AMD EPYC)."]}}